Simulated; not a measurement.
{"formula": "Ba2GeSi2", "space_group": "C2/m", "property": "orbital make-up of the electronic states", "method": {"name": "r²SCAN, with Löwdin's projections of the states", "program": "our DFT code", "known_error": "In our tests on 61 crystals, our DFT code and VASP agreed within 0.05 eV on a centre and 1 point on a share nine times in ten, but another choice of orbitals often changes a share by 10 to 60% of itself, and typically moves a centre by 0.1 eV, or by 0.3 for an early metal's d and 0.7 for a metal's p."}, "notes": ["Our DFT code projects the states on free atoms' orbitals, made orthogonal by Löwdin's method, and our own script averages over energy, so counts and shares are approximate.", "A shell's centre is the mean energy of the middle 80% of its filled states, over all its element's atoms, and its marks are the means around their 10% and 90% points. Its count includes its share of the bonds, so a formally empty shell has one too.", "Energies are from the Fermi level, and states are counted down to −17 eV. A shell may have gaps between its marks, so its centre is a mean and needn't be a level. Weight in a distant band can pull a mark far out, and the centre too.", "Densities of states are of both spins, and are converged to about 5%, except beside narrow peaks and in dips. Those at the Fermi level are averaged over about 0.1 eV, so beside a steep edge they take in its tail.", "The rest of the states lies in shells that aren't named, such as most elements' outer s, or in no orbital, as between the atoms. Most metals' empty p shells aren't projected on, so their neighbours' counts and shares take in part of that weight.", "The empty d shell of Ba is projected on for the shares, and not for the counts.", "The d shell of Ba is wide enough to take in part of the neighbours' states, so its weight at the Fermi level can be too high.", "These states are calculated without spin–orbit coupling, which would split Ba 5p."], "values": {"filled_shells": {"Ba 5p": {"electrons_per_atom": 6.0, "centre_eV": -13.83, "lower_mark_eV": -14.2, "upper_mark_eV": -13.2}, "Ge 4s": {"electrons_per_atom": 1.5, "centre_eV": -8.56, "lower_mark_eV": -10.5, "upper_mark_eV": -3.4}, "Ge 4p": {"electrons_per_atom": 3.3, "centre_eV": -2.83, "lower_mark_eV": -7.8, "upper_mark_eV": -0.8}, "Si 3p": {"electrons_per_atom": 3.3, "centre_eV": -2.54, "lower_mark_eV": -7.7, "upper_mark_eV": -0.6}}, "states_at_the_fermi_level_per_eV_per_atom": 0.39, "mean_states_per_eV_per_atom_in_ranges_from_the_fermi_level": {"−1.5 to 0 eV": 0.52, "−0.3 to 0 eV": 0.43, "0 to 0.3 eV": 0.37, "0 to 1.5 eV": 0.48}, "shares_at_the_fermi_level_percent": {"Si 3p": 39, "Ba 5d": 37, "Ge 4p": 11, "Ge 4s": 4, "the rest": 9}, "states_at_the_fermi_level_per_eV_per_atom_of_its_element": {"Ba 5d": 0.37, "Ge 4s": 0.077, "Ge 4p": 0.23, "Si 3p": 0.38}}, "structure": {"cell": {"a": 12.302, "b": 4.76, "c": 10.828, "beta": 113.54}, "sites": [["Ba", "4i", 0.1149, 0, 0.4139], ["Ba", "4i", 0.2803, 0, 0.8506], ["Ge", "4i", 0.4507, 0, 0.1837], ["Si", "4i", 0.0299, 0, 0.91], ["Si", "4i", 0.4089, 0, 0.3874]], "relaxed_in": "r²SCAN", "starting_structure": "a calculated one from the Alexandria database"}, "ground_state": {"method": "r²SCAN", "program": "our DFT code", "energy_above_hull_meV_per_atom": 103, "magnetic_order": "none"}, "notes_on_the_results": {"notes": ["Within 1.5 eV of the Fermi level the density of states, per eV and atom and averaged over about 0.1 eV, is highest (0.82) at −0.85 eV. Within 1.5 eV of the Fermi level it is lowest (0.20) at −0.50 eV."]}, "run_times": {"this_property": ["Our DFT code, r²SCAN single point with density of states, 2 runs (10 atoms, 8×8×8 k-mesh, 16×16×16 k-mesh for the density of states): 2.5 to 3.7 min each on 16 vCPUs (Intel Xeon).", "Of these, the runs added for the analysis of the shells (methods run: r²SCAN) used 59 vCPU-minutes.", "Of these, the runs added for the analysis of the Fermi level (methods run: r²SCAN) used 40 vCPU-minutes.", "A calculation may also rest on runs that weren't added for it."]}}